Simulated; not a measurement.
{"formula": "CrPt6Al", "space_group": "P4/mmm", "property": "relaxed structure and formation energy", "method": {"name": "r²SCAN", "program": "our DFT code", "known_error": "On magnetic metals in our tests, it missed measured formation enthalpies by 0.08 eV per atom and volumes by 2% on average. Its competing phases and elements may have used any of our builds. Put on one zero, their energies agreed within 0.13 meV per atom in nine of ten, but about one magnetic run in fifty ended in another state."}, "notes": ["A learned potential took the relaxation's first steps, and DFT finished it. No distortion of lower symmetry was looked for, except any that an order of spins or orbitals brings, so the crystal may be unstable against one.", "The values with spin–orbit coupling rest on a further run, with no atom moved and the spins started along c. All the others leave it out. In our tests on six compounds, our DFT code and VASP differed by 0.01 eV per atom on average in the coupling's effect on the formation energy.", "The hull is built from a list of measured and predicted phases of these elements, in the same method. Most of those were relaxed by a learned potential and then loosely by DFT, which in a few left the potential's cell as it was.", "In our tests the cohesive energies of 22 transition metals missed by 0.4 eV per atom on average, and a compound carries its elements' errors in proportion.", "The states at the Fermi level are averaged over about 0.1 eV.", "A label such as Pt1 counts that element's sites, in the structure's order.", "The formation energy is relative to antiferromagnetic bcc Cr, fcc Pt and fcc Al.", "Our list of phases has no other structure of this formula, so none was compared.", "r²SCAN puts the magnetic metals Cr, Fe and Co too low in energy beside many of their compounds, so one that has been made can seem unstable, most of all where that element is among its competing phases. In our tests, the formation energies of CoSb, Co₂P, Zr₂Co, HfCo₂, FeGe, FeSi and Cr₃Si lay about 0.1 to 0.2 eV per atom above measured ones, but those of Pt's alloys with Cr or Fe (CrPt₃, FePt, FePt₃ and Fe₃Pt) lay about as far below.", "r²SCAN can give a metal moments that are too large, or that the real one lacks, and can choose the wrong order."], "values": {"formation_energy_eV_per_atom": -0.518, "energy_above_hull_meV_per_atom": 17, "cohesive_energy_eV_per_atom": 5.66, "band_gap_eV": 0.0, "states_at_fermi_level_per_eV_per_atom": 1.08, "unenhanced_sommerfeld_coefficient_mJ_per_K2_per_mol_of_atoms": 2.54, "density_g_per_cm3": 17.54, "volume_Å3_per_atom": 14.78, "magnetic_order": "ferromagnetic", "kind_of_order_is_decided_in_this_method": true, "net_moment_μB_per_formula_unit": 3.02, "formation_energy_with_spin_orbit_eV_per_atom": -0.499, "band_gap_with_spin_orbit_eV": 0.0, "states_at_fermi_level_with_spin_orbit_per_eV_per_atom": 1.03, "dimensions_of_bonding": 3, "is_polar": false, "nearest_neighbours_Å": {"Pt–Al": 2.74, "Pt–Pt": 2.74, "Cr–Pt": 2.76}, "neighbours": {"Cr": "12 Pt at 2.76 Å [cuboctahedron]", "Pt1": "4 Cr at 2.76 Å and 8 Pt at 2.76 Å [cuboctahedron]", "Pt2": "8 Pt at 2.74 Å and 4 Al at 2.76 Å [cuboctahedron]", "Pt3": "8 Pt (2 at 2.74 and 6 at 2.76 Å), 2 Al at 2.74 Å and 2 Cr at 2.76 Å [cuboctahedron]", "Al": "12 Pt (8 at 2.74 and 4 at 2.76 Å) [cuboctahedron]"}, "shortest_distances_of_other_pairs_Å": {"Cr–Al": 3.89, "Cr–Cr": 3.9, "Al–Al": 3.9}, "lowest_mixture_of_other_formulas": [{"formula": "Pt3Al", "space_group": "P4/mbm", "share_of_atoms": 0.5, "formation_energy_eV_per_atom": -0.736, "structure_is_from": "the Materials Project"}, {"formula": "CrPt3", "space_group": "Pm-3m", "share_of_atoms": 0.5, "formation_energy_eV_per_atom": -0.334, "structure_is_from": "the Materials Project"}], "energy_above_that_mixture_meV_per_atom": 17}, "structure": {"cell": {"a": 3.897, "c": 7.786}, "sites": [["Cr", "1a", 0, 0, 0], ["Pt", "1c", 0.5, 0.5, 0], ["Pt", "1d", 0.5, 0.5, 0.5], ["Pt", "4i", 0, 0.5, 0.2518], ["Al", "1b", 0, 0, 0.5]], "relaxed_in": "r²SCAN", "before_relaxation": {"source": "a calculated one, made by putting other elements into a structure from the Materials Project or the Crystallography Open Database and relaxing it with the learned potential PET-OMat", "space_group": "P4/mmm", "cell": {"a": 3.911, "c": 7.838}, "sites": [["Cr", "1a", 0, 0, 0], ["Pt", "1c", 0.5, 0.5, 0], ["Pt", "1d", 0.5, 0.5, 0.5], ["Pt", "4i", 0, 0.5, 0.2493], ["Al", "1b", 0, 0, 0.5]]}}, "run_times": {"relaxation_and_ground_state": ["Our DFT code, r²SCAN single point, 11 runs (spin-polarised): from 7 s (8 atoms, 400 k-points, light settings) to 2.6 min (16 atoms, 512 k-points) on 4 vCPUs, summing to 7.2 min.", "Our DFT code, r²SCAN single point, 3 runs (spin-polarised): from 10 s (16 atoms, 192 k-points, light settings) to 17 s (16 atoms, 250 k-points, light settings) on 16 vCPUs, summing to 43 s.", "Our DFT code, r²SCAN single point (32 atoms, 256 k-points, spin-polarised): 6 s on one H100 GPU.", "Our DFT code, r²SCAN relaxation, 3 runs (8 atoms, spin-polarised): from 14 s (300 k-points, 5 steps) to 52 s (810 k-points, 4 steps) on 4 vCPUs, summing to 95 s.", "Our DFT code, r²SCAN relaxation, 2 runs (spin-polarised, 4 steps): 4 s (16 atoms, 196 k-points) and 8 s (32 atoms, 256 k-points) on one H100 GPU.", "Our DFT code, r²SCAN relaxation (32 atoms, 80 k-points, spin-polarised, 4 steps): 46 s on 16 vCPUs (AMD EPYC).", "Our DFT code, r²SCAN single point with band energies (8 atoms, 1,024 k-points, bands at 175 k-points, spin-polarised): 63 s on 4 vCPUs (Intel Xeon Platinum 8259CL).", "Our DFT code, r²SCAN single point with density of states (8 atoms, 144 k-points, 1,152-point k-mesh for the density of states, spin-polarised): 23 s on 4 vCPUs (Intel Xeon 6975P-C).", "Our DFT code, r²SCAN+SOC single point with density of states (8 atoms, 144 k-points, 1,152-point k-mesh for the density of states): 2.1 min on 4 vCPUs (Intel Xeon Platinum 8488C).", "Together these used 73 vCPU-minutes and 18 s of an H100."]}}